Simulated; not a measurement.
{"step": "CH3CH(CH3)NH* → CH3CH(CH3)N* + H*", "face": "Ni₂Al₃(10-11)", "about": "Part of a network of reactions for the thermal atomic layer deposition of Ni2Al3 on itself. The slab was cut from the crystal at rev-vdW-DF2's lattice (a = 4.023, c = 4.895 Å), and is 8.5 Å thick, with its lowest 56% of atoms held and Al outermost. In rev-vdW-DF2 it had the lowest surface energy of 27 endings of 9 low-index faces that aren't polar, each in its smallest cell, at chemical potentials midway between those of the film's equilibria with its two neighbouring solids. In rev-vdW-DF2's tests of this slab with Cl, CO and an adatom, a finer k-mesh than the energies' moved an energy of adsorption by up to 0.01 eV (0.9%), a wider cell (where the site was the same) by 0.01 eV (0.9%), and more held layers by 0.04 eV (2.9%), where the percentages are of those energies' mean size.", "method": "Plane-wave PAW DFT in our DFT code. rev-vdW-DF2 made the structures and vibrations, from starts that learned potentials proposed, and r²SCAN+rVV10, optB88-vdW and RPBE are single points on those structures. optB88-vdW is close kin to rev-vdW-DF2, so their agreement shows little, and RPBE has no dispersion, so it binds large fragments too weakly. A star marks what is adsorbed. Each fragment is alone in its cell on a clean face, where a film that grows is crowded and rough. Energies are electronic, with no zero-point energy unless they say so. The slab is Al60Ni30, with its lowest 50 atoms held, in a cell of 1.21 nm² by 27.5 Å, with a dipole correction. Its k-mesh is 2×2 shifted for structures and 3×3 for energies, which are extrapolated from a Gaussian smearing of 0.2 eV. Each energy had a search for lower electronic states. rev-vdW-DF2's also tested for a magnet, and the other methods have spin only where it found one. Wavenumbers are with the slab held still, so by the reduced mass the stretch of a bond to one of its atoms is too low, by up to about half where that atom is much the lighter. Reactants and products are each at their lowest found, and apart, from runs that aren't among those timed here. Atoms count as bonded within 1.22 times the sum of their covalent radii plus 0.1 Å, and hollows of different stacking aren't told apart.", "search": "The learned potential PET-MAD began 18 scans and 40 guesses with the bonds half made, and refined the lowest, which it also tried at 24 other places. Another learned potential climbed from 32 copies of the lowest tops. DFT tried 4 of the lowest paths, and a lower one may exist. Moves between sites and conformers are taken to be faster than the step. One calculator jumped between all these structures, which is the likely cause of any warning on its trajectory's energy.", "known_errors": ["Against 15 barriers of small molecules on Ru, Rh, Ir and NiAl, derived from measurements (three are those of functionals that match molecular beams, one of them RPBE), the mean absolute error was 0.41 eV (46% of the mean size) in rev-vdW-DF2, 0.50 (55%) in r²SCAN+rVV10, 0.35 (39%) in optB88-vdW and 0.16 (18%) in RPBE. On average rev-vdW-DF2 put the 7 from the gas 0.56 eV (77%) too low, the 5 splittings on the surface 0.29 eV (31%) too low and the 3 recombinations 0.28 eV (22%) too high. In rev-vdW-DF2, 29 differences between them of over 0.2 eV (0.87 on average) were 58% off, and 86% had the right sign. So rev-vdW-DF2 missed our pass mark (0.2 eV and 25%, with differences under 50% off and 85% right in sign). RPBE met it. Trends between faces are barely tested. No measured case had a halogen, a precursor or a large ligand, or was on Mo or a silicide.", "A random 162 steps were searched again on PET-MAD alone, about three times as hard and from another seed. In rev-vdW-DF2 its top was over 0.1 eV lower (about 14% of a typical barrier) in 24, and that much higher in 11. Only 10 of the lower ones were converged saddles that lead to the products, and those were at most 0.5 eV lower.", "As a test of the program alone, VASP made r²SCAN+rVV10 single points on the same structures for 1099 steps of smaller fragments without spin. Its barriers differed from our DFT code's by a mean 0.004 eV (0.6% of their mean size), and by at most 0.03."], "outcome": "The top is a saddle that was converged on DFT's forces, with a negative curvature along its mode. DFT relaxations from its two sides gave the structures before and after it. Those could stop at 0.05 eV/Å, so either may be a shelf and no true minimum.", "top_above_the_reactants_eV": {"rev-vdW-DF2": 1.54, "r²SCAN+rVV10": 1.61, "optB88-vdW": 1.51, "RPBE": 1.75, "range": "0.24 eV, 15% of their mean size (0.10 eV without RPBE)"}, "reaction_energy_eV": {"rev-vdW-DF2": -0.03, "r²SCAN+rVV10": -0.05, "optB88-vdW": -0.12, "RPBE": 0.2, "range": "0.32 eV, of values near zero (0.09 eV without RPBE)", "signs": "differ, but only by RPBE's"}, "rates": {"about": "By transition-state theory, at kT/h over the highest in free energy of the top and the two sides, with no tunnelling, diffusion or count of equivalent paths. Where two fragments meet, a constant is per site, and is to be multiplied by both coverages. The adsorbate's atoms vibrate harmonically on a rigid slab, with imaginary modes and those under 50 cm⁻¹ raised to that, which understates the entropy of what is loosely bound.", "°C": [200, 300, 400], "forward": {"rev-vdW-DF2_zero_point_change_to_the_top_eV": -0.22, "rev-vdW-DF2_prefactor_over_the_top_at_300_°C_per_s": "1.0e+13", "log10_rate_constant_per_s": {"rev-vdW-DF2": [-1.1, 1.4, 3.2], "r²SCAN+rVV10": [-1.9, 0.8, 2.7], "optB88-vdW": [-0.8, 1.7, 3.4], "RPBE": [-3.3, -0.4, 1.6], "range": [2.5, 2.1, 1.8], "range_without_RPBE": [1.1, 0.9, 0.7]}}, "backward": {"rev-vdW-DF2_zero_point_change_to_the_top_eV": -0.05, "rev-vdW-DF2_prefactor_over_the_top_at_300_°C_per_s": "1.3e+13", "log10_rate_constant_per_s": {"rev-vdW-DF2": [-3.1, -0.2, 1.8], "r²SCAN+rVV10": [-4.1, -1.0, 1.1], "optB88-vdW": [-3.7, -0.7, 1.4], "RPBE": [-2.8, 0.0, 2.0], "range": [1.3, 1.0, 0.9], "range_without_RPBE": [1.0, 0.8, 0.7]}}}, "in_rev-vdW-DF2": {"apart": {"CH3CH(CH3)NH*": "N to 2 Al", "CH3CH(CH3)N*": "N to 3 Al", "H*": "H to 1 Al"}, "along_the_path": {"before": {"eV_against_the_top_on_the_structures_mesh": -0.9, "parting_N11–H12_Å": 1.03, "bonded": "N to 2 Al"}, "top": {"eV_against_the_top_on_the_structures_mesh": 0.0, "parting_N11–H12_Å": 1.51, "bonded": "N to 2 Al; H to 2 Al"}, "after": {"eV_against_the_top_on_the_structures_mesh": -0.64, "parting_N11–H12_Å": 2.53, "bonded": "N to 2 Al; H to 2 Al"}}, "at_the_top": {"bonds_to_the_slab_Å": {"N11–Al(s)": [1.88, 1.91], "H12–Al(s)": [1.95, 2.01]}, "own_bonds_Å": {"C1–C5": 1.53, "C5–C7": 1.53, "C5–N11": 1.47}, "bader_charge_e": -1.92, "bader_charges_e": {"C1": 0.02, "C5": 0.38, "C7": 0.02, "N11": -1.68}, "work_function_eV": {"clean": 3.87, "with_it": 3.67}, "largest_move_of_a_slab_atom_Å": 0.25, "wavenumbers_cm-1": "1273i 32 52 72 174 245 250 270 350 407 473 581 759 823 896 919 975 990 1107 1114 1147 1301 1309 1340 1358 1422 1427 1439 1443 2814 2913 2920 2980 2982 2994 3007", "structure_Å": "C1 0.00 0.00 3.40; H2 0.09 1.02 3.00; H3 -0.08 0.07 4.50; H4 0.93 -0.55 3.16; C5 -1.21 -0.71 2.81; H6 -2.12 -0.13 3.08; C7 -1.37 -2.12 3.40; H8 -0.48 -2.73 3.17; H9 -2.26 -2.63 2.98; H10 -1.49 -2.07 4.49; N11 -1.13 -0.75 1.34; H12 -1.51 0.66 0.97; Al(s) 0.35 -0.83 0.13; Al(s) -2.35 -1.43 0.08; Al(s) -3.11 1.41 0.00; Al(s) -0.51 2.00 -0.02"}}, "run_times": ["a search for a fragment's poses with the learned potential PET-MAD (102 atoms): 789 s on 16 vCPUs (Intel Xeon).", "a search for a step's saddles with the learned potential PET-MAD (102 atoms): 1,429 s on 16 vCPUs (Intel Xeon).", "rev-vdW-DF2 search for a saddle and its ends in our DFT code, with the learned potential PET-MAD choosing the steps, 2 runs (102 atoms): 962 to 2,517 s each on 16 vCPUs (Intel Xeon).", "rev-vdW-DF2 relaxation of a slab in our DFT code (90 atoms): 31 s on 16 vCPUs (AMD EPYC).", "rev-vdW-DF2 single point on a slab in our DFT code, with a search for lower electronic states, 3 runs (90 to 102 atoms): 22 to 587 s each on 16 vCPUs (AMD EPYC, Intel Xeon).", "r²SCAN+rVV10 single point on a slab in our DFT code, with a search for lower electronic states, 2 runs (90 to 102 atoms): 209 to 510 s each on 16 vCPUs (Intel Xeon).", "optB88-vdW single point on a slab in our DFT code, with a search for lower electronic states, 2 runs (90 to 102 atoms): 87 to 123 s each on 16 vCPUs (Intel Xeon).", "RPBE single point on a slab in our DFT code, with a search for lower electronic states, 2 runs (90 to 102 atoms): 96 to 205 s each on 16 vCPUs (Intel Xeon).", "searches for saddles and their ends with a learned potential, and not DFT (102 atoms): 30 s on one shared H100.", "rev-vdW-DF2 force constants of an adsorbate by finite differences in our DFT code, 2 runs (102 atoms): 505 to 611 s each on 16 vCPUs (AMD EPYC)."]}